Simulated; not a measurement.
{"formula": "Sc3Zn2Ga", "space_group": "P4/mmm", "property": "electric field gradients and quadrupole couplings", "method": {"name": "r²SCAN", "program": "dft", "known_error": "In our tests on 74 crystals, 83 quadrupole couplings of various elements lay typically 10% from the measured ones, and within 25% four times in five, though small ones can be far off."}, "notes": ["The gradients are for atoms at rest. Vzz is the tensor's principal value of largest size. A coupling is the size of eQVzz/h, for the isotope's tabulated quadrupole moment Q (Stone, IAEA, INDC(NDS)-0833, 2021). A site's number counts its element's sites in the structure's order."], "caution": "Some of these results are doubtful; see the notes after them.", "values": {"sites": {"Sc1": {"Vzz_1e21_V_per_m2": 0.09, "asymmetry": 0.0, "isotope": "45Sc", "quadrupole_coupling_size_MHz": 0.487, "highest_NQR_line_MHz": 0.104}, "Sc2": {"Vzz_1e21_V_per_m2": -0.2, "asymmetry": 0.0, "isotope": "45Sc", "quadrupole_coupling_size_MHz": 1.05, "highest_NQR_line_MHz": 0.225}, "Zn": {"Vzz_1e21_V_per_m2": 0.94, "asymmetry": 0.0, "isotope": "67Zn", "quadrupole_coupling_size_MHz": 2.78, "highest_NQR_line_MHz": 0.835}, "Ga": {"Vzz_1e21_V_per_m2": -2.91, "asymmetry": 0.0, "Vzz_axis": "along c", "isotope": "69Ga", "quadrupole_coupling_size_MHz": 12.0, "highest_NQR_line_MHz": 6.01}}}, "structure": {"cell": {"a": 3.33, "c": 10.011}, "sites": [["Sc", "1a", 0, 0, 0], ["Sc", "2g", 0, 0, 0.3315], ["Zn", "2h", 0.5, 0.5, 0.1631], ["Ga", "1d", 0.5, 0.5, 0.5]], "relaxed_in": "r²SCAN", "starting_structure": "a calculated one from the Alexandria database"}, "ground_state": {"method": "r²SCAN", "program": "dft", "energy_above_hull_meV_per_atom": 13, "magnetic_order": "none"}, "notes_on_the_results": {"notes": ["By Löwdin's projections, Ga's p orbital along the axis of Vzz holds 1.05 electrons, and the two across it 0.85 each on average. These counts move charge from anions to cations, so they compare only between sites with like neighbours, and to about 0.03 electron. In our tests an imbalance of under 0.2 electron followed the gradient poorly.", "At Sc1, Sc2 and Zn, a coarser mesh of k-points may change the gradient by up to a quarter, or by 0.04 × 10²¹ V/m² where it is small.", "The remaining notes are on the crystal's structure and ground state.", "Another structure of this formula, one from Alexandria in space group P-3m1, lies 13 meV per atom below the crystal."]}, "run_times": {"this_property": ["r²SCAN single point with electric field gradients (6 atoms, 3,468 k-points): 9 s on 16 vCPUs (AMD EPYC).", "r²SCAN single point with electric field gradients (6 atoms, 1,800 k-points): 18 s on 4 vCPUs (AMD EPYC).", "r²SCAN single point (6 atoms, 768 k-points): 13 s on 4 vCPUs (AMD EPYC).", "Together these used 4.5 vCPU-minutes."]}}